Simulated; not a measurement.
{"material": "amorphous Si₇₇Mg₂₃ oxynitride with 14% N", "family": "silicate, aluminate and oxynitride glasses", "design": {"Al": 0, "Mg": 23, "Sr": 0, "La": 0, "Y": 0, "Sc": 0, "Ta": 0, "Ti": 0, "nitrogen": 14}, "nominal_atomic_percent": {"Si": 29.01, "Mg": 8.66, "O": 53.6, "N": 8.72}, "method": "A learned potential (a NEP fitted to r²SCAN) cooled 16 melts of about 399 atoms from 4104 K at 7 K/ps in LAMMPS. Anions were kept from pairing in the melts, and any percentage of N in the name is of the anions. The densities and neighbours are the potential's, at 300 K, over the 16 that stayed amorphous. The mean coordination counts the anions around a cation, which lie within 2.7 Å of Mg and 2.1 Å of Si, or 0.1 Å more for nitrogen. The neighbours are counted in the same way. The rest are means over small cells, which the potential quenched faster. r²SCAN in the DFT code relaxed the atoms without spin, in a cell whose volume the potential had set, and HSE06 was run on the result. A gap lies between a cell's highest filled and lowest empty levels at Γ, so tail and defect states count. The formation energy is from the elements' crystals and O₂ and N₂ molecules, with no correction. The quench is many orders of magnitude faster than any real melt's, and the glass has no hydrogen or pores, so a deposited film may be denser or lighter. This composition may crystallise, unmix or lose nitrogen when it is really melted.", "check_against_measurements": {"summary": "This method's density was compared with 56 measurements on bulk silicate, aluminate and oxynitride glasses, of which 23 were new after the potential's last refit. It was 4% low on average and 11% low at worst, in the only glass with Ta, and a change between two glasses was off by 3.7% (root mean square). Only one glass had Ti, and every one with nitrogen also had Mg, Sr, Sc, Y or La. The number density is the same quantity over the known mean mass, so it has the same errors. No deposited film was compared, and nor was any gap, formation energy or coordination number.", "properties": {"density": {"bar": "met", "least_change_taken_as_resolved": "8%"}, "number density": {"bar": "met", "least_change_taken_as_resolved": "8%"}}}, "density_g_per_cm3": {"mean": 2.522, "standard_error": 0.007}, "atoms_per_nm3": {"mean": 75.743, "standard_error": 0.199}, "mean_coordination": {"mean": 4.142, "standard_error": 0.008}, "formation_energy_ev_per_atom": {"mean": -2.603, "standard_error": 0.016}, "r2scan_gap_ev": {"mean": 3.675, "standard_error": 0.12}, "hse06_gap_ev": {"mean": 4.62, "standard_error": 0.13}, "each_glass_density_g_per_cm3": [2.488, 2.537, 2.548, 2.522, 2.481, 2.548, 2.484, 2.571, 2.517, 2.527, 2.512, 2.523, 2.511, 2.497, 2.559, 2.526], "neighbours": {"Mg": {"O": {"number": 3.982, "distance_angstrom": 2.092}, "N": {"number": 0.619, "distance_angstrom": 2.16}}, "Si": {"O": {"number": 3.242, "distance_angstrom": 1.636}, "N": {"number": 0.763, "distance_angstrom": 1.721}}}, "small_cells": {"asked": 6, "relaxed": 6, "with_hse06": 6, "whose_relaxation_ended_early": 0, "with_crystalline_order": 0}, "run_times": ["a learned potential's quench at 7 K/ps in LAMMPS, 4 melts to a run, 4 runs (396 to 403 atoms): 2,985 to 4,294 s each on 4 vCPUs (AMD EPYC, Intel Xeon).", "a learned potential's quench of 6 small cells in LAMMPS (77 atoms): 279 s on 4 vCPUs (AMD EPYC).", "r²SCAN relaxation, 6 runs (77 to 82 atoms): 28 to 78 s each on 16 vCPUs (AMD EPYC, Intel Xeon).", "r²SCAN single point, 6 runs (77 to 82 atoms): 6 to 16 s each on 16 vCPUs (AMD EPYC, Intel Xeon).", "HSE06 single point, 6 runs (77 to 82 atoms): 13 to 51 s each on 16 vCPUs (AMD EPYC, Intel Xeon)."]}